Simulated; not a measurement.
{"formula": "Bi2Se3", "space_group": "R-3c", "property": "band gap", "method": {"name": "HSE06, without phonons or spin–orbit coupling, but for the values that name the coupling", "program": "dft", "known_error": "In our tests on 56 compounds of Tl, Pb or Bi, HSE06 without spin–orbit coupling missed the measured gap by 0.5 eV on average, and was usually too wide."}, "notes": ["HSE06's band edges were sought on its k-mesh, at points where the ground state's bands lie at or near their edges, and where its own levels pointed to a narrower gap. So a place that symmetry doesn't fix is usually taken from those bands, and is only rough.", "The change that spin–orbit coupling makes to the gap is from HSE06 made self-consistent with it.", "The gap with the coupling is the one to compare with measurement.", "In our tests on 16 gaps under 4 eV, HSE06 with the coupling was 0.2 eV narrower than measured on average, and it can be 1 eV narrower in an ionic crystal.", "Coordinates of k are in the reciprocal axes of the conventional cell.", "The remaining notes are on the crystal's structure and ground state.", "The ground state's two gaps alone don't show whether spin–orbit coupling has inverted the bands."], "structure": {"cell": {"a": 7.387, "c": 19.641}, "sites": [["Bi", "12c", 0, 0, 0.1515], ["Se", "18e", 0.2985, 0, 0.25]], "relaxed_in": "r²SCAN+rVV10", "starting_structure": "a calculated one from the Alexandria database"}, "values": {"band_gap_eV": 1.02, "gap_type": "indirect", "valence_top_at": "near k = (0, 0.01, 0.53)", "conduction_bottom_at": "near k = (0.25, 0.25, 0)", "least_direct_gap_eV": 1.31, "least_direct_gap_at": "near k = (0.07, 0, 0.6)", "band_gap_with_spin_orbit_eV": 0.46, "least_direct_gap_with_spin_orbit_eV": 0.53}, "measured": ["Measured on Bi2Se3 (R-3m): band gap 0.3 eV (298 K).", "Measured on Bi2Se3 (tetradymite, R-3m): band gap 0.27 eV (298 K).", "Measured on Bi2Se3 (phase not stated): band gap 0.3 eV (direct)."], "ground_state": {"method": "r²SCAN+rVV10", "program": "dft", "energy_above_hull_meV_per_atom": 76, "band_gap_eV": 0.83, "band_gap_with_spin_orbit_eV": 0.35, "magnetic_order": "none"}, "notes_on_the_results": {"notes": ["The remaining notes are on the crystal's structure and ground state.", "The crystal lies 76 meV per atom above another structure of this formula, a measured one (COD 9011965) in space group R-3m."]}, "run_times": {"this_property": ["HSE06 single point with band energies, 3 runs (10 atoms): from 34 s (3×3×3 k-mesh, bands at 7 k-points) to 42 s (4×4×4 k-mesh, bands at 5 k-points) on 16 vCPUs (AMD EPYC), summing to 1.9 min.", "HSE06+SOC single point with band energies (10 atoms, 50 k-points, bands at 4 k-points): 3.7 min on 32 vCPUs (AMD EPYC).", "Together these used 2.5 vCPU-hours."]}}